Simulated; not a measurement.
{"formula": "BaPdPtZn", "space_group": "R3m", "property": "electric field gradients and quadrupole couplings", "method": {"name": "r²SCAN", "program": "our DFT code", "known_error": "These runs use's own PAW data, which differ from the ground state's."}, "notes": ["The gradients are for atoms at rest. Vzz is the tensor's principal value of largest size. A coupling is the size of eQVzz/h, for the isotope's tabulated quadrupole moment Q (Stone, IAEA, INDC(NDS)-0833, 2021).", "Spin–orbit coupling is left out, which can move the gradients at and beside Pt. In our tests it moved some heavy elements' by next to nothing, and Bi's in Bi₂Se₃ by over half.", "We haven't compared a gradient at Pt with measurement, so the known error doesn't cover it."], "caution": "Some of these results are doubtful; see the notes after them.", "values": {"sites": {"Ba": {"Vzz_1e21_V_per_m2": -15.1, "asymmetry": 0.0, "isotope": "137Ba", "quadrupole_coupling_size_MHz": 85.9, "highest_NQR_line_MHz": 42.9}, "Pd": {"Vzz_1e21_V_per_m2": 9.84, "asymmetry": 0.0, "isotope": "105Pd", "quadrupole_coupling_size_MHz": 157, "highest_NQR_line_MHz": 47.1}, "Pt": {"Vzz_1e21_V_per_m2": 26.2, "asymmetry": 0.0, "Vzz_axis": "along c"}, "Zn": {"Vzz_1e21_V_per_m2": 9.09, "asymmetry": 0.0, "isotope": "67Zn", "quadrupole_coupling_size_MHz": 26.8, "highest_NQR_line_MHz": 8.04}}}, "structure": {"cell": {"a": 4.454, "c": 16.409}, "sites": [["Ba", "3a", 0, 0, 0], ["Pd", "3a", 0, 0, 0.1934], ["Pt", "3a", 0, 0, 0.8044], ["Zn", "3a", 0, 0, 0.4929]], "relaxed_in": "r²SCAN", "starting_structure": "a calculated one from the Alexandria database"}, "ground_state": {"method": "r²SCAN", "program": "our DFT code", "energy_above_hull_meV_per_atom": 71, "magnetic_order": "none"}, "notes_on_the_results": {"notes": ["By Löwdin's projections in our DFT code, Pt's d orbitals hold 9.27 electrons, and dxy + dx²−y² − (dxz + dyz)/2 − dz² is −0.06, with z along the axis of Vzz. These counts move charge from anions to cations, so they compare only between sites with like neighbours, and to about 0.03 electron. A positive imbalance makes Vzz more positive, but uneven p orbitals, which aren't counted, often outweigh it.", "The gradient at Pd and Pt is what is left of large parts that cancel. In our repeats of gradients over 0.3 × 10²¹ V/m² that passed our other checks, our DFT code's and VASP's sizes differed by over a quarter at 3 of 36 sites of Pd.", "At Ba, Pd and Zn, a coarser mesh of k-points may change the gradient by up to a quarter, or by 0.04 × 10²¹ V/m² where it is small."]}, "run_times": {"this_property": ["Our DFT code, r²SCAN single point with electric field gradients (4 atoms, 12,800 k-points): 3.1 min on 4 vCPUs (Intel Xeon).", "Our DFT code, r²SCAN single point with electric field gradients on a coarser k-mesh as a check (4 atoms, 5,324 k-points): 88 s on 4 vCPUs (Intel Xeon).", "Our DFT code, r²SCAN single point (4 atoms, 2,560 k-points): 34 s on 4 vCPUs (AMD EPYC).", "Together these used 21 vCPU-minutes."]}}